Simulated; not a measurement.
{"material": "amorphous SiO₂/largely crystalline HfO₂ with an oxide layer of Ba, at 10.9×10¹⁴ cations/cm²", "family": "thinner and thicker dipole layers between amorphous silica and largely crystalline hafnia", "design": {"dopant": "Ba", "codopant": null, "share": 50, "cations": 12}, "added_cations_1e14_per_cm2": {"Ba": 10.88}, "method": "Learned potentials made this structure. NEP89 quenched the two films, and PET-MAD relaxed them, and then, with every mass set to 25 u, melted the middle of the stack at 5000 K, held it at 3200 K for 4.5 ps, cooled it to 1400 K in 9 ps and then to 100 K, and relaxed it. r²SCAN at 500 eV (PAW, Γ point, dipole correction) then relaxed it for up to 12 steps, towards 0.12 eV/Å. Atoms tagged 0 stayed where the potentials put them, and those tagged 2 moved as one body. The undoped stacks' and crystalline oxides' values were calculated beforehand in the DFT code, with the same PAW files. A threshold shift is the vacuum step of a blank, which is the same stack with a layer of HfO₂, less this stack's. The blank's layer has as many cations as this one. What HSE06 adds to the blank is taken from a blank with eight. No cell was tested for whether bonds still join the silica to the hafnia.", "check_against_measurements": "At this dose the method failed its check. With La, Al and Y, mean shifts from the blank were 0.37 V off, where predicting no shift gives 0.29, though the three came out in the measured order. From the stack with no layer, which wasn't the check's zero, they were 0.20 V off. The measured values were interpolated or scaled from other doses, and the other elements and quantities are unchecked at this one. No measured shift was compared for Ba.", "limits": "There is no silicon channel, gate metal or fixed charge, and the layer was put at the interface by hand. The potentials have no explicit long-range electrostatics. PET-MAD's energies favour large dipoles more than r²SCAN's do, so it probably exaggerates differences between layers. The slab's free faces can set its gap. The melt's height is fixed by an assumed volume for each oxide, which the added thickness mostly repeats.", "note": "This is one small glass. Its step scatters from glass to glass by 0.6 to 1.2 V, depending on the layer, so only the mean of many is a prediction. A state's shares are as the DFT code divides it among the atoms, and another division would give other shares.", "zero_of_the_shifts": "The blank only adds HfO₂ to HfO₂, which should shift nothing, yet its vacuum step lies 0.41 ± 0.05 V from that of the stack with no layer, for an unknown cause. So the zero of these shifts is unsure by about that much, and those from the blank were mostly more negative than the measured ones.", "threshold_shift_of_all_cells_V": {"mean": -1.905, "standard_error": 0.092, "cells": 128, "mean_from_the_stack_with_no_layer": -1.495}, "r2SCAN": {"vacuum_step_hafnia_less_silica_eV": 1.18, "slab_gap_eV": 3.016, "highest_filled_state_shares": {"O": 0.94, "Si": 0.0, "Hf": 0.05, "Ba": 0.02}, "lowest_empty_state_shares": {"O": 0.69, "Si": 0.23, "Hf": 0.0, "Ba": 0.08}, "threshold_shift_V": -2.651, "largest_force_left_eV_per_angstrom": 0.099, "dopants": {"Ba": {"effective_coordination_number": 4.98, "oxygen_bond_angstrom": 2.662, "share_of_its_oxygens_on_Si": 0.51, "share_of_its_oxygens_on_Hf": 0.46}}, "Si_O_Si_bridges": 42, "oxygens_on_one_Si": 12, "O_O_bonds": 0}, "structure_from_the_learned_potentials": {"cell_angstrom": [10.5, 10.5, 31.0], "elements": "O O O O O Si Si O Si Si Si O Si Si O O O Si O Si Si O O Si Si Si O O O O O Si O O O O O O O O Si O O O Si O O O O O O O O Si O O O Si Si O Si Si Si O Si O Si O O O O O Hf O O O Hf O Hf O O O O O O O Hf O O O Hf Hf O O O O Hf O O O O O O Hf Hf O Hf O Hf O O Hf O O Hf Hf O O Hf O Hf O Hf O Hf O Hf O O Hf O Hf O O Hf O O O O O O O Hf Hf Ba O Ba Ba O Ba O Ba O O Ba Ba O Ba Ba O O Ba O Ba Ba O O O", "tags": "101011000000111100101101001100010011001110100001010111001011010010110110211222221212112212212221212111111112222111222112211211122212121221211211111111111111111111111111", "positions_angstrom": [[10.044, 7.316, 10.672], [6.463, 9.793, 5.141], [8.383, 5.975, 12.193], [7.145, 3.904, 5.522], [8.609, 5.311, 16.992], [9.264, 0.768, 8.845], [5.062, 9.721, 5.979], [4.737, 3.018, 6.065], [2.286, 0.317, 6.059], [1.471, 7.931, 7.328], [6.609, 5.971, 8.414], [3.157, 4.156, 7.795], [3.586, 5.914, 10.732], [9.818, 5.828, 11.401], [1.228, 8.28, 8.895], [6.122, 4.798, 12.275], [5.326, 6.929, 8.04], [5.747, 4.28, 6.257], [3.915, 7.434, 10.455], [3.699, 2.698, 7.255], [0.261, 8.688, 10.162], [5.229, 2.486, 11.133], [3.79, 0.089, 5.423], [6.147, 3.143, 12.419], [8.681, 3.822, 6.09], [6.807, 9.943, 8.409], [9.722, 9.921, 9.654], [6.301, 7.46, 11.951], [4.597, 8.189, 5.87], [6.177, 4.528, 7.808], [0.676, 4.201, 8.434], [4.36, 3.06, 9.897], [8.748, 3.639, 7.71], [8.982, 10.395, 5.202], [0.392, 5.406, 12.482], [6.957, 5.913, 9.958], [1.889, 9.407, 6.771], [8.011, 6.479, 7.694], [9.74, 2.15, 9.611], [7.634, 0.809, 8.782], [2.137, 4.262, 9.074], [4.516, 2.015, 8.474], [7.622, 2.609, 12.56], [9.978, 0.842, 7.418], [9.97, 1.032, 5.802], [5.452, 10.163, 7.518], [8.366, 7.775, 5.379], [4.542, 4.693, 9.984], [2.732, 6.909, 7.076], [1.168, 9.377, 11.278], [0.962, 0.732, 5.195], [8.501, 0.384, 14.643], [2.674, 2.981, 10.038], [6.894, 6.016, 11.554], [9.45, 2.54, 5.443], [2.49, 1.681, 6.932], [7.655, 9.604, 12.431], [7.912, 9.303, 5.72], [6.393, 9.042, 11.521], [6.565, 9.185, 9.83], [9.066, 6.73, 6.434], [8.064, 9.419, 14.112], [4.341, 6.862, 6.73], [4.889, 5.607, 5.825], [5.174, 3.056, 15.43], [9.337, 5.275, 5.752], [9.739, 3.705, 9.005], [5.055, 9.824, 11.852], [0.046, 7.358, 6.764], [2.162, 5.613, 9.907], [9.462, 4.692, 10.239], [7.828, 9.237, 7.354], [9.539, 9.456, 24.319], [1.748, 6.028, 21.159], [1.106, 0.972, 20.007], [0.152, 0.706, 24.039], [6.871, 7.705, 25.41], [5.719, 2.455, 25.849], [4.28, 2.454, 24.329], [2.911, 9.447, 25.791], [9.417, 9.502, 22.258], [0.467, 5.956, 25.855], [10.496, 0.425, 17.8], [5.72, 5.959, 25.849], [1.48, 2.702, 21.773], [8.947, 2.434, 22.106], [6.871, 4.206, 25.415], [2.91, 5.95, 25.803], [4.033, 9.446, 22.198], [0.153, 4.204, 24.042], [9.536, 2.456, 24.322], [2.81, 7.67, 21.703], [2.874, 0.704, 23.844], [5.4, 4.204, 24.033], [2.911, 2.446, 25.808], [4.313, 7.606, 20.281], [9.538, 5.956, 24.318], [6.298, 3.965, 21.3], [0.468, 2.453, 25.859], [8.723, 3.971, 19.68], [6.316, 0.935, 21.087], [3.849, 0.857, 20.174], [9.562, 8.053, 19.936], [5.202, 2.485, 20.515], [7.325, 4.109, 17.96], [7.159, 6.285, 21.117], [0.359, 9.594, 19.473], [5.401, 7.702, 24.024], [4.282, 5.952, 24.328], [2.877, 7.692, 23.843], [8.158, 2.459, 25.787], [8.516, 7.731, 21.589], [3.863, 4.155, 20.128], [1.355, 8.431, 18.246], [1.619, 7.701, 25.428], [1.618, 4.201, 25.435], [8.127, 4.206, 23.83], [3.749, 3.762, 15.7], [5.362, 5.76, 20.464], [8.127, 0.71, 23.83], [6.868, 0.706, 25.412], [9.431, 5.901, 22.182], [2.394, 0.897, 21.59], [8.158, 9.456, 25.78], [2.629, 4.274, 21.76], [3.978, 2.47, 22.231], [8.195, 0.529, 21.663], [2.875, 4.193, 23.851], [0.468, 9.453, 25.856], [4.284, 9.452, 24.321], [8.967, 0.504, 19.868], [1.62, 0.702, 25.43], [0.855, 3.423, 18.306], [0.155, 7.706, 24.034], [8.246, 4.317, 21.623], [5.72, 9.456, 25.842], [8.159, 5.959, 25.782], [1.668, 9.252, 21.131], [8.129, 7.703, 23.827], [7.033, 9.081, 21.237], [4.122, 5.893, 22.244], [5.398, 0.706, 24.027], [10.045, 2.105, 18.894], [5.239, 9.651, 20.521], [9.091, 2.914, 15.079], [0.658, 1.802, 14.037], [3.706, 7.875, 17.501], [2.383, 3.574, 13.445], [6.499, 3.901, 15.904], [1.907, 7.54, 13.086], [6.768, 8.864, 14.924], [3.084, 2.392, 17.879], [5.916, 2.645, 18.665], [2.84, 8.768, 15.141], [3.506, 9.729, 9.878], [7.144, 0.324, 17.436], [5.304, 9.534, 18.575], [0.577, 9.974, 15.601], [7.627, 6.388, 14.999], [9.312, 8.393, 14.239], [5.168, 1.557, 16.039], [4.656, 10.26, 14.326], [5.968, 5.528, 18.598], [0.059, 5.883, 18.798], [9.685, 1.016, 12.202], [8.566, 2.446, 17.515], [5.198, 2.822, 13.728], [3.365, 5.587, 12.274]]}, "structure_after_r2SCAN": {"cell_angstrom": [10.5, 10.5, 31.0], "elements": "O O O O O Si Si O Si Si Si O Si Si O O O Si O Si Si O O Si Si Si O O O O O Si O O O O O O O O Si O O O Si O O O O O O O O Si O O O Si Si O Si Si Si O Si O Si O O O O O Hf O O O Hf O Hf O O O O O O O Hf O O O Hf Hf O O O O Hf O O O O O O Hf Hf O Hf O Hf O O Hf O O Hf Hf O O Hf O Hf O Hf O Hf O Hf O O Hf O Hf O O Hf O O O O O O O Hf Hf Ba O Ba Ba O Ba O Ba O O Ba Ba O Ba Ba O O Ba O Ba Ba O O O", "tags": "101011000000111100101101001100010011001110100001010111001011010010110110211222221212112212212221212111111112222111222112211211122212121221211211111111111111111111111111", "positions_angstrom": [[9.989, 7.346, 10.635], [6.463, 9.793, 5.141], [8.336, 6.026, 12.164], [7.145, 3.904, 5.522], [8.082, 5.535, 16.812], [9.257, 0.782, 8.85], [5.062, 9.721, 5.979], [4.737, 3.018, 6.065], [2.286, 0.317, 6.059], [1.471, 7.931, 7.328], [6.609, 5.971, 8.414], [3.157, 4.156, 7.795], [3.581, 5.976, 10.675], [9.745, 5.858, 11.355], [1.196, 8.289, 8.88], [6.047, 4.873, 12.249], [5.326, 6.929, 8.04], [5.747, 4.28, 6.257], [3.924, 7.459, 10.271], [3.699, 2.698, 7.255], [0.233, 8.709, 10.153], [5.29, 2.522, 11.058], [3.79, 0.089, 5.423], [6.064, 3.222, 12.407], [8.681, 3.822, 6.09], [6.807, 9.943, 8.409], [9.698, 9.93, 9.64], [6.229, 7.501, 11.924], [4.597, 8.189, 5.87], [6.177, 4.528, 7.808], [0.676, 4.201, 8.434], [4.368, 3.087, 9.877], [8.748, 3.639, 7.71], [8.982, 10.395, 5.202], [0.346, 5.402, 12.384], [6.943, 5.942, 9.949], [1.889, 9.407, 6.771], [8.011, 6.479, 7.694], [9.74, 2.164, 9.606], [7.63, 0.82, 8.755], [2.137, 4.273, 9.073], [4.516, 2.015, 8.474], [7.541, 2.737, 12.623], [9.978, 0.842, 7.418], [9.97, 1.032, 5.802], [5.452, 10.163, 7.518], [8.366, 7.775, 5.379], [4.519, 4.718, 9.947], [2.732, 6.909, 7.076], [1.16, 9.391, 11.249], [0.962, 0.732, 5.195], [8.291, 0.498, 14.564], [2.676, 2.994, 10.033], [6.848, 6.068, 11.541], [9.45, 2.54, 5.443], [2.49, 1.681, 6.932], [7.49, 9.715, 12.369], [7.912, 9.303, 5.72], [6.262, 9.084, 11.492], [6.521, 9.205, 9.813], [9.066, 6.73, 6.434], [7.762, 9.555, 14.08], [4.341, 6.862, 6.73], [4.889, 5.607, 5.825], [4.8, 3.197, 15.255], [9.337, 5.275, 5.752], [9.735, 3.714, 9.001], [4.89, 9.824, 11.775], [0.046, 7.358, 6.764], [2.144, 5.631, 9.883], [9.4, 4.726, 10.188], [7.828, 9.237, 7.354], [8.86, 9.774, 23.996], [1.12, 6.353, 20.82], [0.56, 1.273, 19.606], [-0.528, 1.024, 23.717], [6.191, 8.024, 25.087], [5.04, 2.774, 25.526], [3.6, 2.772, 24.007], [2.232, 9.766, 25.469], [8.767, 9.807, 21.938], [-0.212, 6.274, 25.532], [9.807, 0.692, 17.507], [5.04, 6.277, 25.526], [0.824, 3.032, 21.336], [8.308, 2.742, 21.798], [6.192, 4.525, 25.092], [2.23, 6.269, 25.48], [3.371, 9.788, 21.866], [-0.527, 4.522, 23.72], [8.857, 2.774, 23.999], [2.174, 7.989, 21.396], [2.194, 1.022, 23.522], [4.72, 4.522, 23.711], [2.231, 2.765, 25.485], [3.694, 7.918, 19.997], [8.858, 6.274, 23.995], [5.671, 4.266, 20.969], [-0.212, 2.772, 25.536], [8.194, 4.252, 19.431], [5.7, 1.254, 20.695], [3.226, 1.164, 19.84], [8.903, 8.349, 19.592], [4.549, 2.802, 20.187], [6.742, 4.356, 17.759], [6.531, 6.58, 20.814], [-0.272, 9.885, 19.169], [4.721, 8.02, 23.701], [3.603, 6.27, 24.006], [2.198, 8.01, 23.521], [7.479, 2.778, 25.464], [7.873, 8.046, 21.268], [3.22, 4.478, 19.8], [0.745, 8.719, 17.94], [0.94, 8.02, 25.106], [0.938, 4.519, 25.112], [7.448, 4.524, 23.508], [3.366, 3.921, 15.404], [4.74, 6.056, 20.168], [7.448, 1.028, 23.507], [6.188, 1.025, 25.09], [8.794, 6.226, 21.862], [1.784, 1.208, 21.262], [7.479, 9.775, 25.457], [1.987, 4.591, 21.437], [3.305, 2.778, 21.896], [7.538, 0.839, 21.373], [2.195, 4.512, 23.528], [-0.211, 9.772, 25.534], [3.605, 9.77, 23.998], [8.404, 0.782, 19.62], [0.94, 1.02, 25.108], [0.155, 3.616, 17.691], [-0.524, 8.025, 23.712], [7.608, 4.64, 21.344], [5.04, 9.774, 25.52], [7.48, 6.278, 25.459], [1.023, 9.576, 20.826], [7.45, 8.022, 23.505], [6.388, 9.396, 20.93], [3.47, 6.21, 21.92], [4.718, 1.024, 23.705], [9.467, 2.417, 18.714], [4.607, 9.967, 20.201], [9.057, 3.103, 15.25], [0.56, 1.834, 14.019], [3.254, 7.949, 17.344], [2.18, 3.586, 13.17], [6.076, 4.092, 15.713], [1.81, 7.538, 13.044], [6.372, 9.125, 14.803], [2.468, 2.522, 17.522], [5.242, 2.994, 18.351], [2.558, 8.79, 15.018], [3.43, 9.772, 9.805], [6.734, 0.449, 17.257], [4.706, 9.789, 18.263], [0.221, 9.966, 15.553], [7.004, 6.554, 14.901], [8.901, 8.426, 14.278], [4.729, 1.709, 15.87], [4.239, 10.431, 14.197], [5.364, 5.869, 18.294], [-0.521, 6.183, 18.538], [9.49, 1.114, 12.271], [7.916, 2.668, 17.388], [4.964, 2.898, 13.572], [3.376, 5.707, 12.223]]}, "run_times": ["melt and quench of 2 cells with the learned potential PET-MAD, 64 runs (168 atoms): 2,013 to 5,289 s each on 4 vCPUs (AMD EPYC, Intel Xeon).", "r²SCAN relaxation, 127 runs (168 atoms): 137 to 1,746 s each on 16 vCPUs (AMD EPYC, Intel Xeon).", "HSE06 single point, 4 runs (168 atoms): 495 to 1,125 s each on 16 vCPUs (AMD EPYC, Intel Xeon).", "r²SCAN relaxation (168 atoms): 643 s on 16 vCPUs (AMD EPYC)."]}